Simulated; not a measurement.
{"formula": "Ni5Ru", "space_group": "Cmmm", "property": "Bader charges", "method": {"name": "r²SCAN, with Bader's analysis of the density", "program": "our DFT code", "known_error": "In our tests on over 100 crystals, our DFT code's and VASP's mean charges of an element differed by 0.01 e in the median, and by about 0.3 e at most, in perchlorates, where our DFT code's match a calculation with all the electrons."}, "notes": ["A Bader charge is not an oxidation state: in a salt it's usually smaller, and in an alloy it also counts how the atoms share the space.", "Our own script averages the atoms' charges, and gives any maximum of the density on a bond between two like atoms of a non-metal or metalloid to those atoms.", "Electrons between the atoms, as in an electride, count as an atom's unless the density has a maximum there.", "The remaining notes are on the crystal's structure and ground state.", "r²SCAN can give a metal moments that are too large, or that the real one lacks, and can choose the wrong order."], "caution": "The crystal's structure or ground state is in some doubt; see the notes after the results.", "structure": {"cell": {"a": 3.574, "b": 10.601, "c": 3.564}, "sites": [["Ni", "2a", 0, 0, 0], ["Ni", "4i", 0, 0.3302, 0], ["Ni", "4j", 0, 0.1669, 0.5], ["Ru", "2c", 0.5, 0, 0.5]], "relaxed_in": "r²SCAN", "starting_structure": "a calculated one from the Alexandria database"}, "values": {"mean_charges_e": {"Ni": 0.01, "Ru": -0.05}, "mean_basin_volumes_Å3": {"Ni": 10.7, "Ru": 14.0}}, "ground_state": {"method": "r²SCAN", "program": "our DFT code", "energy_above_hull_meV_per_atom": 63, "magnetic_order": "ferromagnetic"}, "notes_on_the_results": {"notes": ["The remaining notes are on the crystal's structure and ground state.", "The ground state leaves out spin–orbit coupling, which is strong on Ru, and can change or remove the moments, and with them the order and any gap."]}, "run_times": {"this_property": ["Our DFT code, r²SCAN single point with Bader charges (6 atoms, 1,344 k-points, spin-polarised): 2.1 min on 4 vCPUs (Intel Xeon)."]}}